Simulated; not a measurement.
{"formula": "Y2CuP2O", "space_group": "C2/m", "property": "electric field gradients and quadrupole couplings", "method": {"name": "r²SCAN", "program": "dft", "known_error": "In our tests on 74 crystals, 83 quadrupole couplings of various elements lay typically 10% from the measured ones, and within 25% four times in five, though small ones can be far off."}, "notes": ["The gradients are for atoms at rest. Vzz is the tensor's principal value of largest size. A coupling is the size of eQVzz/h, for the isotope's tabulated quadrupole moment Q (Stone, IAEA, INDC(NDS)-0833, 2021). A site's number counts its element's sites in the structure's order.", "The remaining notes are on the crystal's structure and ground state.", "r²SCAN puts Cu's and Ag's filled d levels too high, so such a compound's gap is typically 0.6 to 1.1 eV too narrow, and can close."], "caution": "Some of these results are doubtful; see the notes after them.", "values": {"sites": {"Y1": {"Vzz_1e21_V_per_m2": 8.8, "asymmetry": 0.67}, "Y2": {"Vzz_1e21_V_per_m2": -3.52, "asymmetry": 0.08}, "Cu": {"Vzz_1e21_V_per_m2": 3.56, "asymmetry": 0.61, "Vzz_axis": "at 42° to its shortest bond (to P)", "isotope": "63Cu", "quadrupole_coupling_size_MHz": 19.0, "highest_NQR_line_MHz": 10.0}, "P1": {"Vzz_1e21_V_per_m2": 1.97, "asymmetry": 0.94}, "P2": {"Vzz_1e21_V_per_m2": 10.1, "asymmetry": 0.05}, "O": {"Vzz_1e21_V_per_m2": 0.69, "asymmetry": 0.6, "isotope": "17O", "quadrupole_coupling_size_MHz": 0.427, "highest_NQR_line_MHz": 0.121}}}, "structure": {"cell": {"a": 14.441, "b": 3.992, "c": 10.129, "beta": 134.25}, "sites": [["Y", "4i", 0.1234, 0, 0.4422], ["Y", "4i", 0.175, 0, 0.1419], ["Cu", "4i", 0.3578, 0, 0.1116], ["P", "4i", 0.1497, 0, 0.7684], ["P", "4i", 0.4725, 0, 0.8656], ["O", "4i", 0.2848, 0, 0.439]], "relaxed_in": "r²SCAN", "starting_structure": "a guess, made by putting other elements into a known structure and scaling its cell"}, "ground_state": {"method": "r²SCAN", "program": "dft", "energy_above_hull_meV_per_atom": 34, "magnetic_order": "none"}, "notes_on_the_results": {"notes": ["By Löwdin's projections, Cu's d orbitals hold 9.71 electrons, and dxy + dx²−y² − (dxz + dyz)/2 − dz² is +0.01, with z along the axis of Vzz. These counts move charge from anions to cations, so they compare only between sites with like neighbours, and to about 0.03 electron. A positive imbalance makes Vzz more positive, but uneven p orbitals, which aren't counted, often outweigh it.", "Where the asymmetry is near 1, Vzz's sign and axis say little.", "The remaining notes are on the crystal's structure and ground state.", "The crystal's relaxation moved far from the starting structure."]}, "run_times": {"this_property": ["r²SCAN single point with electric field gradients (12 atoms, 180 k-points): 19 s on 4 vCPUs (AMD EPYC).", "r²SCAN single point (12 atoms, 180 k-points): 25 s on 4 vCPUs (AMD EPYC).", "Together these used 2.9 vCPU-minutes."]}}